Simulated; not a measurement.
{"formula": "LaRh2Ge2", "space_group": "I4/mmm", "property": "orbital make-up of the electronic states", "method": {"name": "r²SCAN, with Löwdin's projections of the states", "program": "our DFT code", "known_error": "In our tests on 61 crystals, our DFT code and VASP agreed within 0.05 eV on a centre and 1 point on a share nine times in ten, but another choice of orbitals often changes a share by 10 to 60% of itself, and typically moves a centre by 0.1 eV, or by 0.3 for an early metal's d and 0.7 for a metal's p."}, "notes": ["Our DFT code projects the states on free atoms' orbitals, made orthogonal by Löwdin's method, and our own script averages over energy, so counts and shares are approximate.", "A shell's centre is the mean energy of the middle 80% of its filled states, over all its element's atoms, and its marks are the means around their 10% and 90% points. Its count includes its share of the bonds, so a formally empty shell has one too.", "Energies are from the Fermi level, and states are counted down to −12 eV, or −17 for La 5d, Ge 4s and Ge 4p. A shell may have gaps between its marks, so its centre is a mean and needn't be a level. Weight in a distant band can pull a mark far out, and the centre too.", "Densities of states are of both spins, and are converged to about 5%, except beside narrow peaks and in dips. Those at the Fermi level are averaged over about 0.1 eV, so beside a steep edge they take in its tail.", "The rest of the states lies in shells that aren't named, such as most elements' outer s, or in no orbital, as between the atoms. Most metals' empty p shells aren't projected on, so their neighbours' counts and shares take in part of that weight.", "The d shell of La is wide enough to take in part of the neighbours' states, so its weight in the filled states and at the Fermi level can be too high.", "The f shell of La is empty in the free atom, so its count is mixed in from other states, and its weight in the filled states and at the Fermi level depends much on the projection."], "caution": "The crystal's structure or ground state is in some doubt; see the notes after the results.", "structure": {"cell": {"a": 4.187, "c": 10.662}, "sites": [["La", "2a", 0, 0, 0], ["Rh", "4d", 0, 0.5, 0.25], ["Ge", "4e", 0, 0, 0.3715]], "relaxed_in": "r²SCAN", "starting_structure": "a calculated one from the Materials Project"}, "values": {"filled_shells": {"La 5d": {"electrons_per_atom": 2.1, "centre_eV": -2.84, "lower_mark_eV": -8.1, "upper_mark_eV": -0.3}, "La 4f": {"electrons_per_atom": 0.2, "centre_eV": -2.14, "lower_mark_eV": -5.5, "upper_mark_eV": -0.2}, "Rh 4d": {"electrons_per_atom": 8.3, "centre_eV": -3.1, "lower_mark_eV": -5.0, "upper_mark_eV": -1.5}, "Ge 4s": {"electrons_per_atom": 1.3, "centre_eV": -9.41, "lower_mark_eV": -10.5, "upper_mark_eV": -4.9}, "Ge 4p": {"electrons_per_atom": 2.7, "centre_eV": -3.64, "lower_mark_eV": -5.7, "upper_mark_eV": -1.1}}, "states_at_the_fermi_level_per_eV_per_atom": 0.48, "mean_states_per_eV_per_atom_in_ranges_from_the_fermi_level": {"−1.5 to 0 eV": 0.45, "−0.3 to 0 eV": 0.41, "0 to 0.3 eV": 0.6, "0 to 1.5 eV": 0.57}, "shares_at_the_fermi_level_percent": {"Rh 4d": 39, "La 5d": 28, "Ge 4p": 21, "La 4f": 3, "Ge 4s": 2, "the rest": 6}, "states_at_the_fermi_level_per_eV_per_atom_of_its_element": {"La 5d": 0.68, "La 4f": 0.083, "Rh 4d": 0.47, "Ge 4s": 0.028, "Ge 4p": 0.25}}, "ground_state": {"method": "r²SCAN", "program": "our DFT code", "energy_above_hull_meV_per_atom": 0, "magnetic_order": "none"}, "notes_on_the_results": {"notes": ["Within 1.5 eV of the Fermi level the density of states, per eV and atom and averaged over about 0.1 eV, is highest (1.08) at +0.50 eV. It stays above half of that from +0.03 to +0.83 eV. Within 1.5 eV of the Fermi level it is lowest (0.25) at +1.40 eV.", "The remaining notes are on the crystal's structure and ground state.", "Learned potentials relaxed some other structures of this formula and put them higher, and DFT didn't calculate them, so one may still be lower."]}, "run_times": {"this_property": ["Our DFT code, r²SCAN single point with density of states (5 atoms, 9×9×9 k-mesh, 17×17×17 k-mesh for the density of states): 22 s on 4 vCPUs (AMD EPYC)."]}}